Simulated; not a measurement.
{"film": "Ir", "face": "Ir(111)", "precursor": "IrH(CO)4", "co_reactants": ["CH3CH2I", "H2"], "about": "A calculated cycle of thermal atomic layer deposition (ALD), in growth on one face of the film itself, so it says nothing of nucleation on another material. Its values are calculated, and use a measurement only where they say so. The precursor and the process may never have been tried, and volatility wasn't calculated. * marks an adsorbed species, (g) a gas and (s) a solid. Formulas show which atoms are joined, and no multiple bonds.", "caveat": "In rev-vdW-DF2's tests of this slab with Cl, CO and an adatom, a finer k-mesh than the energies' moved an energy of adsorption by up to 0.02 eV (1.0%), a wider cell (where the site was the same) by 0.05 eV (2.3%), and more held layers by 0.06 eV (2.9%), where the percentages are of those energies' mean size.", "series": ["Thermal ALD on Ir(111) with CH3CH2I and then H2, in which the metal's precursor changes", "Thermal ALD on Ir(111) from IrH(CO)4, in which the co-reactant changes", "Thermal ALD from IrH(CO)4 and CH3CH2I and then H2, in which the film or its face changes"], "conditions": "IrH(CO)4 at 10 Pa for 2 s, then CH3CH2I at 100 Pa for 10 s, then H2 at 100 Pa for 10 s, each followed by 5 s in vacuum.", "method": {"slab": "The slab was cut from the crystal at rev-vdW-DF2's lattice (a = 3.859 Å), and is 11.1 Å thick, with its lowest 67% of atoms held.", "dft": "Plane-wave PAW DFT in our DFT code. Each adsorbed fragment and each step was calculated alone on a slab about 11 to 14 Å wide. Learned potentials proposed poses and paths, and rev-vdW-DF2 gave the structures and the adsorbates' harmonic vibrations. r²SCAN+rVV10, optB88-vdW and RPBE are single points on those. optB88-vdW is close kin to rev-vdW-DF2, so their agreement shows little. RPBE has no dispersion, and can leave a molecule unbound on those structures, which acts as a false barrier to its landing, so its kinetics means little for bulky precursors.", "network": "The steps were listed by rule: the loss of each ligand, the scissions of small fragments, chosen transfers of H and of ligands, and the ways to volatile products. A step outside that list may be faster. A metal complex or silane that any of our cycles doses is taken only in the pose in which it lands, even where a step makes it on the face. Some have a form that is lower by 0.2 to about 2 eV, so such a step can be far too slow. A larger ligand breaks down only by the one or two routes that a rough search with the learned potential PET-MAD found easiest, and takes H in one order. That choice matters: for one Ru precursor, adding other cycles' carbon fragments cut the growth 7 to 600 times, and the precursor's own deposition thousands of times.", "rates": "Harmonic transition-state theory, on the adsorbates' own modes less a saddle's lowest, with those under 50 cm⁻¹ raised to that, and ideal gases with their full entropy. There's no tunnelling, and equivalent paths count once. Diffusion and a molecule's landing in its adsorbed state are assumed to have no barrier. An atom joins or leaves a solid, with no barrier, as a bare adatom. On a flat face a lone one usually lies well above the solid, so the last ligand may leave more easily at a real step or island. A metal atom can also do so with one of the face's O, as at a kink, and in a further run with one halogen. Either can give etching, which may or may not be real. Where DFT's layers of a compound film's own elements, or of Al or Zn, gather into islands, atoms also pass straight between those and the solids, which can speed etching as well as growth, though a step's values are a lone adatom's. Other atoms first have to leave theirs.", "simulation": "Our own mean-field rate equations, with 15 sites a nm² and nothing fitted to measurements, ran from the clean face for up to 100 cycles. Residues can go on building up for thousands, so even a growth that isn't marked as still changing may later fall, or stop. By-products never return, one with a metal, Si or B but no C or H leaves no faster than its vapour pressure in that functional allows (where it isn't also a reactant, and the calculated solids and 100 Pa of O2 can make it up; RPBE's is often many powers of ten above the others', and can give false etching), and the face keeps its structure. In a cycle, residues stay on top and block the face, and a solid that their chemical potentials favour is only noted. The precursor was also run by itself, on the steps that all its cycles on this face share, and once more with its metal's carbides, nitrides, oxides and phosphides free to grow and one atomic layer of the film within reach. Any carbon of its own can also become graphite, with no barrier, in a third such run, and in no other. In those three its own O, and its N except on a nitride, are crowded as its other fragments are. No other solid has a surface of its own, so the model can miss the growth of an oxide that ends a real window. The cycles ended sooner only where they repeated exactly, or were very slow to integrate. Any others are marked as still changing if their deposit varied by over 5% plus 0.005 atoms a nm² in the last 30, unless they swing. A swing's mean can depend on the time steps. Bare foreign adatoms that are under 1e-20 a site name no solid, unless the face also holds islands of them, or bare carbon chains.", "crowding": "A fragment's binding weakens as in DFT's layers of it, or of one with the same two or more atoms other than H, and steeply beyond the densest, which a small cell can make too sharp for a large ligand. Any other, and NH3, is raised by the layer's spreading pressure times its van der Waals footprint, and if it's volatile by at most its binding. Any attraction in DFT's layers is left out, unless single atoms gather into islands. A gas with a calculated vapour pressure counts as volatile above 1e-4 Pa, a sharp switch that can itself start or stop the growth. Only this cycle's own layers lend their curves, so another cycle on this face may crowd the same fragment differently. A molecule that may lie on top of the layer takes almost no room, so one that evaporates slowly can pile up past a layer. A metal complex's saddle is raised as its reactants are, and any other by the mean of its two sides. There are no hydrogen bonds between unlike species, so NH3 and H2O are hindered too much. In 5678 of our rev-vdW-DF2 calculations of a fragment or a saddle in a layer of another, made after this rule was chosen, the mean rise was 0.52 eV, and 0.80 eV by this rule, whose mean error was 0.50 eV (77% of the rises' mean size). 40% of those layers were of O, CO, Cl or F, and 75% on pure metals. A full layer can jam, since a step's products need their whole size in it, which can give a false lack of growth. Growth can be very sensitive to those sizes: making one residue 7% smaller cut one cycle's a hundredfold, and giving fragments that differ only in H their own sizes, in place of one, moved some onsets by over 200 K, in several functionals alike. The model also assumes that H crowds only H, that bare metal atoms crowd only each other, that a co-reactant's own O, N, halogen, Si, B, Al or Zn species crowd only each other (but for O beside a halide or oxide precursor), and that all the rest crowd each other. In DFT's layers those groups do crowd each other. The assumption stands in for a real layer's defects and for reactions on top of it, so the groups' amounts can add up to more than a real face holds. One further run has a single group. Where a layer was calculated in two cells, and its lone fragment binds more strongly in the wider one than in the narrower, that gain is left out, as is any smaller repulsion."}, "checks_against_measurements": ["This model missed our pass mark against published processes (70% of each outcome right, and temperatures within 50 K, better than guessing their median and 75% in order). So did an earlier version, whose cases guided its changes. It ran at its own doses, on flat faces, and is fitted to no case, but wasn't built blind to any. Growth counted, self-limited or not, at any temperature that the paper tried, unless one foreign solid stayed favoured. The figures are rev-vdW-DF2's. Its new cases are too few for a pass. Of 6 processes that grew the metal, it grew it in 3, but all of those are just old cases with one more dose. In 6 that grew an oxide or a nitride, it grew no metal, but nothing else either. For 7 precursors, its temperatures of decomposition were a mean 219 K from the published ones (42% of the absolute temperature; +162 K with its sign), or 120 K (23%; +40 K) if their carbon can become graphite, against 85 K for guessing their median. Many of the published ones are only upper bounds, and one is disputed. On the old cases, which are no test of the changes, it grew the metal in 19 of the 24 that did (RPBE in 4, and rev-vdW-DF2 in 2 if every adsorbate crowds every other), and wrongly in 3 of the 11 that didn't. It was off by 78 K (16%; +58 K) in 18 lowest reported temperatures of growth, against 47 K for guessing, and by 267 K (50%; +255 K) in 8 of decomposition, or 126 K (24%; +37 K) with graphite, against 86 K. Temperatures outside 50 to 650 °C count as those ends, and without graphite 9 of the 15 precursors didn't decompose below 650 °C. Most of the processes that grew the metal burn the ligands of Ru, Rh or Ir, and none confirms the model's growth from a chloride, or of a silicide or an aluminide.", "Against the tabulated enthalpies of 26 whole reactions of 12 precursors (halides, carbonyls and RuO₄), for each molecule of precursor, the mean absolute error was 1.57 eV (47% of the mean size) in rev-vdW-DF2, 1.59 (47%) in r²SCAN+rVV10, 1.94 (57%) in optB88-vdW and 1.76 (52%) in RPBE. Every one was too far uphill in every method, so the methods' spread doesn't show this error. VASP repeated three of them in all but RPBE, and was a further 0.05 to 0.36 eV uphill (2% to 13% of the error). In rev-vdW-DF2, 93 differences between them of over 0.3 eV (5.1 on average) were 15% off, and 95% had the right sign. So rev-vdW-DF2 missed our pass mark (0.5 eV and 15%). For 3 that burn two precursors' ligands, the mean absolute error was 5.53 eV (8.9% of the mean size) in rev-vdW-DF2, 4.46 (7.1%) in r²SCAN+rVV10, 5.67 (9.1%) in optB88-vdW and 4.88 (7.8%) in RPBE. So rev-vdW-DF2 missed our pass mark (the same).", "Against 15 barriers of small molecules on Ru, Rh, Ir and NiAl, derived from measurements (three are those of functionals that match molecular beams, one of them RPBE), the mean absolute error was 0.41 eV (46% of the mean size) in rev-vdW-DF2, 0.50 (55%) in r²SCAN+rVV10, 0.35 (39%) in optB88-vdW and 0.16 (18%) in RPBE. On average rev-vdW-DF2 put the 7 from the gas 0.56 eV (77%) too low, the 5 splittings on the surface 0.29 eV (31%) too low and the 3 recombinations 0.28 eV (22%) too high. In rev-vdW-DF2, 29 differences between them of over 0.2 eV (0.87 on average) were 58% off, and 86% had the right sign. So rev-vdW-DF2 missed our pass mark (0.2 eV and 25%, with differences under 50% off and 85% right in sign). RPBE met it. Trends between faces are barely tested. No measured case had a halogen, a precursor or a large ligand, or was on Mo or a silicide.", "Against 9 binding energies of H, O and small molecules on Ru, Rh and Ir, derived from measurements, the mean absolute error was 0.33 eV (29% of the mean size) in rev-vdW-DF2, 0.49 (43%) in r²SCAN+rVV10, 0.33 (29%) in optB88-vdW and 0.29 (25%) in RPBE. In rev-vdW-DF2, all of them were too strong. RPBE's error is mostly that of NH₃ and two alkanes, which it binds too weakly or not at all. In rev-vdW-DF2, 7 differences between them of over 0.2 eV (0.61 on average) were 25% off, and 100% had the right sign. So rev-vdW-DF2 missed our pass mark (0.2 eV and 25%, with differences under 50% off and 85% right in sign). Trends between faces are barely tested. No measured case had a halogen, a precursor or a large ligand, or was on Mo or a compound."], "this_network": {"fragments": 53, "steps": {"with a saddle": 74, "with no saddle on their lowest proposed path": 2, "with an estimated top": 2, "dropped, since a fragment of theirs falls apart by itself": 5}, "layers": 11}, "how_steps_are_given": "Each functional's list is the reaction energy and the barrier (electronic, in eV), and log10 of the rate constant per second at 200, 300 and 400 °C. All are for the bare face, and count from reactants that lie apart, so crowding changes them. A rate is the constant times each reactant's coverage, and a landing's is for one site at its dose's pressure. The bonds and the prefactor are rev-vdW-DF2's, and the prefactor goes with the electronic barrier at 300 °C. The lists of fastest steps rank only scissions, chosen transfers and desorption, and not additions or most other reverse steps, which may be faster.", "cycle": {"simulation": "rev-vdW-DF2's at 75 °C", "outcome": "unlimited growth, with solid C favoured", "its last cycle's balance for each Ir atom, to two figures, without traces but with side reactions, which an endless supply of gas can make huge": "IrH(CO)4(g) → Ir(s) + 4 CO(g) + 0.5 H2(g)", "route": "One closed route along that cycle's net flows, for one unit of Ir. Others run beside it, so its net reaction needn't be the balance. On balance this route takes up no CH3CH2I and H2.", "net": {"reaction": "IrH(CO)4(g) → Ir(s) + 4 CO(g) + 1/2 H2(g)", "electronic energy, and free energy at 200, 300 and 400 °C with each gas at 1 bar, in eV": {"rev-vdW-DF2": [2.59, 0.12, -0.35, -0.81], "r²SCAN+rVV10": [2.79, 0.32, -0.15, -0.61], "optB88-vdW": [2.49, 0.02, -0.45, -0.91], "RPBE": [2.6, 0.12, -0.34, -0.81]}, "agreement": "The functionals agree on the sign at 300 °C, where they differ by up to 0.30 eV, or 93% of its mean size.", "by_other_methods": {"about": "Enthalpy at 298 K, partly from measurement. The gases and the solid's free atoms are in each method, in Gaussians, with rev-vdW-DF2's vibrations. The atoms condense by their elements' measured enthalpies of sublimation (CRC Handbook, 2000), and a compound forms from its elements in rev-vdW-DF2. It has no spin–orbit coupling, whose lowering of a heavy atom would put deposition further downhill. No rate or simulation uses it. Against the tabulated enthalpies of 12 reductions of gaseous halides and oxides by H₂, the mean absolute error was 0.46 eV (20% of the mean size) in ωB97M-V, 0.55 (23%) in ωB97M(2) and 0.35 (15%) in CCSD(T). So ωB97M-V missed our pass mark (0.5 eV and 15%). On the 26 reactions by which the slabs' methods were checked, the mean absolute error was 0.72 eV (21% of the mean size) in ωB97M-V, 0.85 (25%) in ωB97M(2) and 0.32 (9.4%) in CCSD(T). On the 3 that burn ligands, the mean absolute error was 1.68 eV (2.7% of the mean size) in ωB97M-V, 1.68 (2.7%) in ωB97M(2) and 0.32 (2.1%) in CCSD(T) (on the 1 that gave a value). No scored case had Rh or Ir.", "enthalpy_at_25_°C_eV": {"CCSD(T)": 1.64, "ωB97M-V": 1.5, "ωB97M(2)": 2.29}}}, "doses": [{"dose": "IrH(CO)4", "sum": "IrH(CO)4(g) → Ir(s) + 4 CO(g) + 1/2 H2(g)", "steps": [{"step": "IrH(CO)4(g) → IrH(CO)2* + 2 CO*", "note": "No minimum was found for IrH(CO)4*, whose pieces stand for it.", "rev-vdW-DF2": [-4.91, 0.0, 3.7, 3.6, 3.6], "r²SCAN+rVV10": [-5.63, 0.0, 3.7, 3.6, 3.6], "optB88-vdW": [-4.89, 0.0, 3.7, 3.6, 3.6], "RPBE": [-3.58, 0.0, 3.7, 3.6, 3.6]}, {"step": "IrH(CO)2* + CO* → IrH(CO)3*", "rev-vdW-DF2": [0.48, 0.5, 7.1, 8.0, 8.7], "r²SCAN+rVV10": [0.54, 0.56, 6.4, 7.5, 8.2], "optB88-vdW": [0.51, 0.51, 7.0, 8.0, 8.6], "RPBE": [0.57, 0.57, 6.4, 7.4, 8.2], "bonds_at_the_saddle": "Ir–C 2.43 Å", "log10_prefactor": 12.4}, {"step": "IrH(CO)3* → Ir(CO)3* + H*", "rev-vdW-DF2": [-0.15, 0.12, 12.3, 12.5, 12.7], "r²SCAN+rVV10": [-0.14, 0.14, 12.1, 12.3, 12.5], "optB88-vdW": [-0.17, 0.12, 12.3, 12.5, 12.6], "RPBE": [-0.15, 0.12, 12.3, 12.5, 12.7], "bonds_at_the_saddle": "Ir–H 2.63 Å", "log10_prefactor": 13.6}, {"step": "Ir(CO)3* → Ir(CO)2* + CO*", "rev-vdW-DF2": [-0.28, 0.08, 12.1, 12.2, 12.3], "r²SCAN+rVV10": [-0.33, 0.08, 12.0, 12.2, 12.3], "optB88-vdW": [-0.31, 0.05, 12.4, 12.5, 12.6], "RPBE": [-0.39, 0.05, 12.4, 12.5, 12.6], "bonds_at_the_saddle": "Ir–C 2.45 Å", "log10_prefactor": 12.9}, {"step": "Ir(CO)2* → Ir(CO)* + CO*", "rev-vdW-DF2": [-0.04, 0.29, 9.3, 9.8, 10.2], "r²SCAN+rVV10": [-0.11, 0.22, 10.0, 10.4, 10.7], "optB88-vdW": [-0.03, 0.3, 9.2, 9.7, 10.1], "RPBE": [0.04, 0.43, 7.8, 8.6, 9.2], "bonds_at_the_saddle": "Ir–C 2.98 Å", "log10_prefactor": 12.4}, {"step": "Ir(CO)* → Ir* + CO*", "rev-vdW-DF2": [0.11, 0.48, 7.4, 8.2, 8.8], "r²SCAN+rVV10": [0.08, 0.45, 7.6, 8.4, 9.0], "optB88-vdW": [0.12, 0.52, 6.9, 7.9, 8.5], "RPBE": [0.26, 0.73, 4.7, 6.0, 7.0], "bonds_at_the_saddle": "Ir–C 2.27 Å", "log10_prefactor": 12.4}, {"step": "CO* → CO(g)", "times": "4", "rev-vdW-DF2": [2.18, 2.18, -6.5, -2.7, 0.0], "r²SCAN+rVV10": [2.43, 2.43, -9.2, -4.8, -1.8], "optB88-vdW": [2.13, 2.13, -6.0, -2.3, 0.4], "RPBE": [1.8, 1.8, -2.5, 0.7, 2.9], "log10_prefactor": 16.5}, {"step": "2 H* → H2*", "times": "1/2", "rev-vdW-DF2": [0.96, 1.01, 4.0, 6.0, 7.3], "r²SCAN+rVV10": [1.18, 1.19, 2.2, 4.4, 6.0], "optB88-vdW": [0.88, 0.95, 4.7, 6.5, 7.8], "RPBE": [0.77, 0.93, 4.9, 6.7, 7.9], "bonds_at_the_saddle": "H–H 0.76 Å", "log10_prefactor": 14.9}, {"step": "H2* → H2(g)", "times": "1/2", "rev-vdW-DF2": [0.05, 0.05, 11.1, 11.0, 11.0], "r²SCAN+rVV10": [0.06, 0.06, 11.0, 10.9, 10.9], "optB88-vdW": [0.06, 0.06, 11.0, 10.9, 10.9], "RPBE": [-0.02, 0.0, 11.8, 11.6, 11.5], "log10_prefactor": 11.4}, {"step": "Ir* → Ir(s)", "reaction_energy_eV": {"rev-vdW-DF2": -1.83, "r²SCAN+rVV10": -1.93, "optB88-vdW": -1.73, "RPBE": -1.72}}]}]}, "competing_reactions": {"fastest_steps_of_each_reactant_and_ligand": {"CH3CH2I*": [{"step": "CH3CH2I* → C2H5* + I*", "note": "In DFT further bonds parted beyond its top.", "rev-vdW-DF2": [-1.28, 0.21, 11.5, 11.7, 11.9], "r²SCAN+rVV10": [-1.45, 0.22, 11.3, 11.6, 11.8], "optB88-vdW": [-1.26, 0.23, 11.2, 11.5, 11.7], "RPBE": [-1.07, 0.28, 10.7, 11.1, 11.3], "bonds_at_the_saddle": "C–I 2.57 Å", "log10_prefactor": 13.5}, {"step": "CH3CH2I* → CH2CH2I* + H*", "note": "In DFT further bonds parted beyond its top.", "rev-vdW-DF2": [-0.15, 0.22, 11.4, 11.6, 11.8], "r²SCAN+rVV10": [-0.26, 0.23, 11.3, 11.6, 11.8], "optB88-vdW": [-0.14, 0.24, 11.2, 11.5, 11.7], "RPBE": [0.1, 0.29, 10.6, 11.0, 11.3], "bonds_at_the_saddle": "C–H 1.19 Å", "log10_prefactor": 13.5}, {"step": "CH3CH2I* → CH3CH2I(g)", "rev-vdW-DF2": [1.17, 1.17, 4.3, 6.4, 7.8], "r²SCAN+rVV10": [1.42, 1.42, 1.7, 4.2, 5.9], "optB88-vdW": [1.13, 1.13, 4.8, 6.7, 8.1], "RPBE": [0.15, 0.15, 13.0, 13.1, 13.1], "log10_prefactor": 16.7}], "H2*": [{"step": "H2* → H2(g)", "values": "as above"}, {"step": "H2* → 2 H*", "rev-vdW-DF2": [-0.96, 0.06, 10.7, 10.8, 10.9], "r²SCAN+rVV10": [-1.18, 0.0, 11.3, 11.3, 11.3], "optB88-vdW": [-0.88, 0.07, 10.6, 10.7, 10.8], "RPBE": [-0.77, 0.16, 9.6, 9.9, 10.1], "bonds_at_the_saddle": "H–H 0.76 Å", "log10_prefactor": 11.3}], "CO*": [{"step": "CO* → CO(g)", "values": "as above"}, {"step": "CO* → C* + O*", "rev-vdW-DF2": [1.25, 3.12, -20.5, -14.8, -10.8], "r²SCAN+rVV10": [1.18, 3.24, -21.8, -15.9, -11.8], "optB88-vdW": [1.36, 3.23, -21.7, -15.8, -11.7], "RPBE": [1.66, 3.49, -24.5, -18.1, -13.6], "bonds_at_the_saddle": "C–O 1.82 Å", "log10_prefactor": 12.6}]}, "the_precursor_alone": {"about": "One dose and purge of the precursor on the clean face at 400 °C, in rev-vdW-DF2's simulation.", "gases_given_off_less_taken_up_per_nm2": {"CO(g)": 460000, "IrH(CO)4(g)": -120000, "H2(g)": 58000}, "left_on_each_nm2": {}, "one_of_its_routes": "IrH(CO)4(g) → Ir(s) + 4 CO(g) + 1/2 H2(g)", "steps": [{"step": "IrH(CO)4(g) → IrH(CO)2* + 2 CO*", "values": "as above"}, {"step": "IrH(CO)2* → Ir(CO)2* + H*", "rev-vdW-DF2": [0.05, 0.18, 10.9, 11.2, 11.4], "r²SCAN+rVV10": [0.06, 0.18, 10.9, 11.1, 11.4], "optB88-vdW": [0.02, 0.2, 10.7, 11.0, 11.2], "RPBE": [0.03, 0.31, 9.5, 10.0, 10.4], "bonds_at_the_saddle": "Ir–H 2.36 Å", "log10_prefactor": 12.8}, {"step": "Ir(CO)2* → Ir(CO)* + CO*", "values": "as above"}, {"step": "Ir(CO)* → Ir* + CO*", "values": "as above"}, {"step": "CO* → CO(g)", "times": "4", "values": "as above"}, {"step": "2 H* → H2*", "times": "1/2", "values": "as above"}, {"step": "H2* → H2(g)", "times": "1/2", "values": "as above"}, {"step": "Ir* → Ir(s)", "values": "as above"}]}, "by_thermodynamics": {"about": "Each reactant's most favourable overall reaction by itself or with the film, whatever its rate, among the calculated solids and this network's gases, by rev-vdW-DF2's free energy at 300 °C.", "IrH(CO)4": {"reaction": "IrH(CO)4(g) → Ir(s) + 7/4 C(s) + 2 CO2(g) + 1/4 CH4(g)", "electronic energy, and free energy at 200, 300 and 400 °C with each gas at 1 bar, in eV": {"rev-vdW-DF2": [-2.73, -2.99, -3.06, -3.13], "r²SCAN+rVV10": [-2.81, -3.07, -3.14, -3.21], "optB88-vdW": [-2.6, -2.86, -2.94, -3.01], "RPBE": [-2.0, -2.26, -2.33, -2.4]}, "agreement": "The functionals agree on the sign at 300 °C, where they differ by up to 0.81 eV, or 28% of its mean size."}, "CH3CH2I": {"reaction": "CH3CH2I(g) → C(s) + CH4(g) + HI(g)", "electronic energy, and free energy at 200, 300 and 400 °C with each gas at 1 bar, in eV": {"rev-vdW-DF2": [-0.24, -0.93, -1.03, -1.14], "r²SCAN+rVV10": [-0.23, -0.91, -1.02, -1.12], "optB88-vdW": [-0.24, -0.92, -1.03, -1.14], "RPBE": [-0.18, -0.86, -0.97, -1.08]}, "agreement": "The functionals agree on the sign at 300 °C, where they differ by up to 0.06 eV, or 6% of its mean size."}, "H2": "none"}, "decomposition_in_the_gas": {"method": "Single points in Gaussian bases in our DFT code, on PBE0-D3(BJ) structures, for the single steps that a search with the learned potential OrbMol-v2 found likeliest. Saddles have transition-state theory's rates, and bonds that break without one a ceiling, from rejoining at every collision. The rates are for 10 Pa of the vapour in 100 Pa of N2, and are forward ones alone, so less is lost where the products rejoin. Surfaces, chains and routes of several steps aren't counted, and can be far faster. Against 5 measured rates of silanes' and aluminium alkyls' eliminations at high pressure, the rates were off by a mean factor of 18.1 in ωB97M-V, 19.8 in PBE0-D3(BJ) and 86.0 in r²SCAN-D4. As free-energy barriers, in ωB97M-V, 8 differences between them of over 0.2 eV (0.68 on average) were 29% off, and 100% had the right sign. So ωB97M-V missed our pass mark (tenfold, with differences under 50% off and 85% right in sign). No transition metal's rate was checked, nor the slowing at low pressure. These rates aren't in the simulation.", "IrH(CO)4": {"fastest_at_400_°C": "IrH(CO)4 → IrH(CO)3 + CO", "log10 of a ceiling on the calculated channels' forward rate per second at 200, 300 and 400 °C": {"ωB97M-V": [4.3, 5.4, 6.0], "PBE0-D3(BJ)": [3.1, 4.5, 5.4], "r²SCAN-D4": [2.6, 4.2, 5.2], "ωB97M(2)": [3.8, 5.0, 5.8], "CCSD(T)": [4.7, 5.6, 6.1]}}, "CH3CH2I": {"fastest_at_400_°C": "CH3CH2I → C2H5 + I", "log10 of a ceiling on the calculated channels' forward rate per second at 200, 300 and 400 °C": {"ωB97M-V": [-9.1, -5.1, -2.4], "PBE0-D3(BJ)": [-9.4, -5.3, -2.5], "r²SCAN-D4": [-8.0, -4.2, -1.5], "ωB97M(2)": [-10.2, -6.0, -3.1], "CCSD(T)": [-10.0, -5.8, -3.0]}}, "H2": {"fastest_at_400_°C": "H2 → 2 H", "log10 of a ceiling on the calculated channels' forward rate per second at 200, 300 and 400 °C": {"ωB97M-V": [-39.8, -31.6, -25.8], "PBE0-D3(BJ)": [-38.0, -30.1, -24.5], "r²SCAN-D4": [-39.4, -31.3, -25.6], "ωB97M(2)": [-39.8, -31.6, -25.8], "CCSD(T)": [-40.2, -31.9, -26.1]}}}}, "simulated_growth": {"about": "Simulated every 25 °C. Growth is the metal's atoms a nm² in the last cycle, and counts from 0.15. It's unlimited, as in chemical vapour deposition, if it's over 30 or if a dose of the precursor by itself still deposits over a quarter as much after 200 to 1,900 s of it, on the shared steps, which lack any traps or routes that this cycle's add. That deposit may then still be changing, by tenfold or more. What one reactant deposits otherwise is named at about that share, and etching is a net loss of the metal. Such rates assume an endless supply of gas. Self-limited growth needn't be saturated, since the cycle may clear the residues that stop a reactant by itself. A window is where growth is self-limited, the metal's share of the deposit is within 9 at.% of the film's, the precursor doesn't go on depositing with its residues, and no foreign solid is named. One is named only if it's favoured at the end of every dose (in unlimited growth, of the precursor's), among the elements and the incomplete set of compounds, nearly all binary, that were calculated. The face also has to hold over one atom a nm² of each of its foreign elements, even if only in whole ligands, so a solid may be favoured within a window too. Of several, the one that gains most for each of its atoms is named, though another may be more stable. All four functionals put every checked deposition from a halide, a carbonyl or RuO4 too far uphill, by about half of its enthalpy's mean size, so a lack of growth, or etching, may be false even where they agree.", "doubt": "The precursor's carbon has no sink in the model's main runs, so any that stays shuts the face, and limits the growth by assumption. A lack of deposition by the precursor alone, or a window's upper end, is therefore no sign that it's stable. In the other limit, if its carbon can also become graphite with no barrier, which may be too easy, the precursor alone first goes on depositing at 75 °C in rev-vdW-DF2. Only bare C atoms and chains become graphite, so any other fragments can jam the face, and delay that by over 100 K. Whether rev-vdW-DF2 has a window rests on which adsorbates are assumed to crowd each other.", "rev-vdW-DF2": {"outcomes": {"50 °C": "no growth of Ir", "75 to 650 °C": "unlimited growth, with solid C favoured"}, "°C": [100, 150, 200, 250, 300, 350, 400], "Ir in a cycle": [4.7, 88, 1700, 19000, 120000, 120000, 120000], "Ir from the precursor alone, with no sink for its carbon": [3.6, 88, 1800, 20000, 120000, 120000, 120000], "Ir from the precursor alone, if its residues can form solids, and its carbon graphite, with no barrier": [3.6, 88, 1800, 20000, 120000, 120000, 120000], "C left in broken ligands by its first dose": [0, 0, 0, 0, 0, 0, 0], "at_50_°C_where_the_cycles_give_no_growth": {"left_on_each_nm2": {"H*": 3.1, "Ir(CO)3*": 3.0, "I*": 2.1, "CO*": 0.35}, "most_limiting_step": "CO* → CO(g), in the dose and purge of IrH(CO)4. Its barrier on the bare face is 2.18 eV. Made ten times faster both ways, it raises the growth a few cycles later from 0.094 to 0.36, the most of 8 tried that pile up no residue. Over the last 20 of 200 more cycles the mean growth is 0.43 with that haste, and 0.094 without."}}, "r²SCAN+rVV10": {"outcomes": {"50 to 75 °C": "no growth of Ir", "100 to 650 °C": "unlimited growth, with solid C favoured"}, "°C": [100, 150, 200, 250, 300, 350, 400], "Ir in a cycle": [2.6, 15, 310, 4100, 34000, 120000, 120000], "Ir from the precursor alone, with no sink for its carbon": [1.9, 15, 310, 4200, 34000, 120000, 120000], "Ir from the precursor alone, if its residues can form solids, and its carbon graphite, with no barrier": [1.9, 15, 310, 4200, 34000, 120000, 120000], "C left in broken ligands by its first dose": [0, 0, 0, 0, 0, 0, 0], "at_75_°C_where_the_cycles_give_no_growth": {"left_on_each_nm2": {"H*": 7.8, "Ir(CO)3*": 1.6, "I*": 1.5, "CO*": 1.4}, "most_limiting_step": "CO* → CO(g), in the dose and purge of IrH(CO)4. Its barrier on the bare face is 2.43 eV. Made ten times faster both ways, it raises the growth a few cycles later from 0.11 to 0.78, the most of 5 tried that pile up no residue. Over the last 20 of 200 more cycles the mean growth is 0.78 with that haste, and 0.11 without."}}, "optB88-vdW": {"outcomes": {"50 °C": "unlimited growth", "75 to 650 °C": "unlimited growth, with solid C favoured"}, "°C": [100, 150, 200, 250, 300, 350, 400], "Ir in a cycle": [6.4, 160, 3000, 32000, 130000, 120000, 120000], "Ir from the precursor alone, with no sink for its carbon": [6.0, 160, 3100, 32000, 130000, 120000, 120000], "Ir from the precursor alone, if its residues can form solids, and its carbon graphite, with no barrier": [6.0, 160, 3100, 32000, 130000, 120000, 120000], "C left in broken ligands by its first dose": [0, 0, 0, 0, 0, 0, 0]}, "RPBE": {"outcomes": {"50 °C": "self-limited growth", "75 to 575 °C": "unlimited growth, with solid C favoured", "600 to 650 °C": "unlimited growth"}, "°C": [100, 150, 200, 250, 300, 350, 400], "Ir in a cycle": [5.6, 110, 2100, 23000, 120000, 120000, 120000], "Ir from the precursor alone, with no sink for its carbon": [3.5, 110, 2100, 23000, 120000, 120000, 120000], "Ir from the precursor alone, if its residues can form solids, and its carbon graphite, with no barrier": [3.5, 110, 2100, 23000, 120000, 120000, 120000], "C left in broken ligands by its first dose": [0, 0, 0, 0, 0, 0, 0]}, "rev-vdW-DF2, if every adsorbate crowds every other": {"50 °C": "no growth of Ir", "75 °C": "self-limited growth", "100 °C": "unlimited growth", "125 to 300 °C": "unlimited growth, with solid C favoured", "325 to 350 °C": "unlimited growth", "375 to 650 °C": "unlimited growth, with solid C favoured"}, "rev-vdW-DF2, if a metal atom can join or leave the film with one halogen, as at a kink": {"50 °C": "no growth of Ir", "75 to 650 °C": "unlimited growth, with solid C favoured"}}, "one_simulated_cycle": {"about": "Cycle 100 of rev-vdW-DF2's simulation at 75 °C, on each nm². Only the largest amounts are given.", "doses": [{"dose": "IrH(CO)4", "gases_given_off_less_taken_up": {"CO(g)": 5.6, "IrH(CO)4(g)": -1.4, "H2(g)": 0.81}, "left_after_its_purge": {"I*": 3.5, "Ir(CO)3*": 2.2, "CO*": 1.6, "IrI3*": 1.1, "CH3C*": 0.87, "H*": 0.64}}, {"dose": "CH3CH2I", "gases_given_off_less_taken_up": {"H2(g)": 0.2, "CH3CH2I(g)": -0.026, "C2H4(g)": 0.026, "CO(g)": 0.008}, "left_after_its_purge": {"I*": 3.6, "CO*": 3.5, "Ir(CO)3*": 1.6, "IrI3*": 1.1, "CH3C*": 0.87, "H*": 0.27}}, {"dose": "H2", "gases_given_off_less_taken_up": {"H2(g)": -0.31, "HI(g)": 0.026, "CO(g)": 0.0093}, "left_after_its_purge": {"CO*": 3.9, "I*": 3.6, "Ir(CO)3*": 1.5, "IrI3*": 1.1, "CH3C*": 0.87, "H*": 0.86}}]}, "simulated_window_up_to_400_°C": {"rev-vdW-DF2": "none", "r²SCAN+rVV10": "none", "optB88-vdW": "none", "RPBE": "50 °C", "agreement": "The functionals disagree on whether there is one.", "rev-vdW-DF2, if every adsorbate crowds every other": "75 °C", "rev-vdW-DF2, if a metal atom can join or leave the film with one halogen, as at a kink": "none", "what the precursor's own deposition leaves of each window if its carbon can also become graphite with no barrier": {"RPBE": "50 °C"}}}